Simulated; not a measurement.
{"formula": "TcBr3", "space_group": "P6_3/mcm", "property": "magnetic ordering temperature, exchange couplings and magnons", "method": {"name": "r²SCAN+rVV10 fit to collinear orders' energies, with a classical Monte Carlo", "program": "The DFT code and UppASD 6.0.2", "known_error": "On insulators in our tests, it came within a quarter of the measured ordering temperature for 8 of 17, and was mostly too high."}, "notes": ["These values belong to the calculated collinear order, which may well not be the real one, and another order would have others.", "The couplings are from the energies of collinear orders, with the relaxed crystal held. 13 runs were made, in cells of up to 32 atoms. The k-meshes have 50 to 216 points. The order's distortion, which is averaged out of the structure, is left out of these runs too. It lowers the calculated order, so the model can understate that order's stability and its ordering temperature.", "The Curie–Weiss temperature is much rougher than an ordering temperature, and can have the wrong sign where couplings compete.", "With the same couplings, quantum spins S would have mean-field and Curie–Weiss temperatures (S + 1)/S times as large as these classical ones.", "The remaining notes are on the crystal's structure and ground state.", "A real form can lie above another if it is made at high pressure or temperature. DFT can also misrank two forms, as r²SCAN puts rutile above anatase, and hcp Co above bcc.", "Without a U, the gap in r²SCAN+rVV10 of a compound with moments on an open d shell can be several times too narrow.", "r²SCAN+rVV10 can choose the wrong magnetic order, or give one to a crystal that really has none."], "caution": "Some of these results are doubtful; see the notes after them.", "values": {"neel_temperature_K": null}, "structure": {"cell": {"a": 6.457, "c": 6.133}, "sites": [["Tc", "2b", 0, 0, 0], ["Br", "6g", 0.3132, 0, 0.25]], "relaxed_in": "r²SCAN+rVV10", "starting_structure": "a calculated one from the Materials Project"}, "ground_state": {"method": "r²SCAN+rVV10", "program": "dft", "energy_above_hull_meV_per_atom": 37, "magnetic_order": "antiferromagnetic"}, "notes_on_the_results": {"notes": ["Those differ slightly, which adds to the error of any difference between the runs, and can by itself fail a check.", "The fit is too poor for any of the figures below to be given as a value. Such a misfit comes from couplings of more than two spins, from orbitals that are filled differently in different orders, or from longer couplings than could be fitted.", "They are fitted to E = −Σ J e·e over pairs of unit vectors, so a positive J favours parallel spins. There are 4 couplings, out to 7.1 Å, which take in those of longer bonds. Of the couplings, 2 are too small to tell from none, and taken as none. The fit misses the energies by 13 meV per spin, where those energies span 63 meV per spin. The spins are Tc 2.0 μB, by the orders' net moments. In this method it is a metal, whose couplings can reach much further than these cells show, so the fit is rougher than an insulator's.", "The chief couplings in meV, each with the first atom's number of such neighbours and how their spins lie: Tc–Tc +14.1 (2 at 3.07 Å, half opposed), −12.5 (2 at 6.13 Å, opposed).", "All of one atom's couplings add up to: Tc +25.0 meV. In such a sum each counts as positive where it favours this order. In the model, parallel spins lie 11 meV per spin above this order, with the structure held.", "Cooled in UppASD, the model ends in a spiral or canted state, 2.0 meV per spin below this order. That gain is 13.7% of the cooled state's energy. In that state the Tc–Tc pairs at 3.07 Å that are opposed in this order have a mean cosine of +0.28, and the Tc–Tc pairs at 3.07 Å that are parallel in this order have a mean cosine of +0.28. The gain is under twice what the fit misses its own energies by, so it doesn't show which state is really lower.", "In a classical Monte Carlo (UppASD) the cooled state orders at 3.9 K, against 112 K in mean field. That state isn't the collinear order that was calculated. Its couplings of over a twentieth of the strongest join the spins only into chains. The Monte Carlo's figure then rests on what little holds the order together, and on the shape of the sample that was simulated, so it isn't given as a value. Whether and where the real crystal orders would also depend on quantum fluctuations and on the anisotropy, which is left out. The Curie–Weiss temperature is +13 K.", "The remaining notes are on the crystal's structure and ground state.", "Another structure of this formula, one built by analogy with a form of TcCl₃, in space group R-3m, lies 27 meV per atom below the crystal.", "In its magnetic order, a distortion strains the crystal by up to 0.5% and shifts atoms by up to 0.05 Å, which is averaged out in the structure that is given."]}, "run_times": {"this_property": ["r²SCAN+rVV10 single point, 10 runs (spin-polarised): from 10 s (16 atoms, 90 k-points) to 95 s (32 atoms, 54 k-points) on 16 vCPUs (AMD EPYC), summing to 4.2 min.", "r²SCAN+rVV10 single point (8 atoms, 6×6×6 k-mesh, spin-polarised): 18 s on 4 vCPUs (AMD EPYC).", "r²SCAN+rVV10 single point (8 atoms, 6×6×6 k-mesh, spin-polarised): 3.4 min on 4 vCPUs (AMD EPYC).", "r²SCAN+rVV10 single point (16 atoms, 108 k-points, spin-polarised): 23 s on 16 vCPUs (AMD EPYC).", "UppASD, classical Heisenberg Monte Carlo temperature scan with the model's ground state (4 spins and 8 couplings per cell, supercells of some thousands of spins): 59 s on 16 vCPUs (AMD EPYC).", "Together these used 1.7 vCPU-hours."]}}